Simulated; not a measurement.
{"formula": "Mn4ZnGaN2", "space_group": "P-6m2", "property": "magnetic moments under pressure", "method": {"name": "r²SCAN, from cells of slightly less and more volume with the shape and atoms relaxed, at 0 K", "program": "dft", "known_error": "In our tests of r²SCAN on three strongly magnetic metals, the net moment's fall with pressure was within 12% of the measured one in two of them, but three times too small in YFe₂, and in 29 crystals whose d ln m/d ln V was 1 or more, another meta-GGA found no magnetic order in half, and typically differed by a factor of two in the rest."}, "notes": ["r²SCAN can give V, Cr or Mn moments that are too large, or that the real metal lacks, and may then make it far too soft. In one test, on ten metals in which a third or more of the atoms were of those elements and had at least 1 μB, three bulk moduli were 24 to 43% below the measured ones, and the rest within 18%.", "The remaining notes are on the crystal's structure and ground state.", "r²SCAN can give a metal moments that are too large, or that the real one lacks, and can choose the wrong order.", "r²SCAN's large moments on Mn made several metals' volumes over 5% too large in our tests."], "caution": "The crystal's structure or ground state is in some doubt; see the notes after the results.", "values": {"log_moment_slope_with_log_volume": 1.32, "hydrostatic_bulk_modulus_GPa": 72.6}, "structure": {"cell": {"a": 2.898, "c": 13.067}, "sites": [["Mn", "2g", 0, 0, 0.3391], ["Mn", "2h", "1/3", "2/3", 0.1631], ["Zn", "1a", 0, 0, 0], ["Ga", "1d", "1/3", "2/3", 0.5], ["N", "2i", "2/3", "1/3", 0.25]], "relaxed_in": "r²SCAN", "starting_structure": "a calculated one from the Open Quantum Materials Database"}, "ground_state": {"method": "r²SCAN", "program": "dft", "energy_above_hull_meV_per_atom": 31, "magnetic_order": "antiferromagnetic"}, "notes_on_the_results": {"notes": ["With 0.5% less and more volume (steps of 0.005 in ln V), and the shape and atoms relaxed, in the same magnetic order, the pressure changes by +0.372 and −0.353 GPa, which is a bulk modulus of 72.6 GPa. Each 1% of volume changes a by 0.38% and c by 0.23%.", "The integral of the spin density's size, which is 1.86 μB per atom, changes by −0.66% when squeezed and by +0.66% when stretched, so d ln m/d ln V is 1.32.", "The usual steps of 2%, with a looser tolerance on the forces, were set aside, since their modulus differed from the one that their energies imply. The cause may be numerical, but these results may also hold only for small changes of volume.", "Its elastic constants, which are themselves uncertain, give a hydrostatic bulk modulus that differs by over 5%, so the modulus and any slopes are rough.", "The three cells that give the values were all relaxed in the DFT code. The run times, inputs and messages also cover those of the larger steps.", "The remaining notes are on the crystal's structure and ground state.", "In its magnetic order, a distortion strains the crystal by up to 0.5% and shifts atoms by up to 0.06 Å, which is averaged out in the structure that is given."]}, "run_times": {"this_property": ["r²SCAN relaxation in a fixed cell, 8 runs (16 atoms, 468 k-points, spin-polarised): from 49 s (2 steps) to 2.8 min (4 steps) on 16 vCPUs (Intel Xeon), summing to 14 min.", "r²SCAN relaxation in a fixed cell, 5 runs (16 atoms, 468 k-points, spin-polarised): from 33 s (2 steps) to 4.8 min (5 steps) on 16 vCPUs (Intel Xeon), summing to 9.8 min.", "Together these used 6.4 vCPU-hours."]}}